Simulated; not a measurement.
{"formula": "Ti4FeCo", "space_group": "P4/mmm", "property": "electric field gradients and quadrupole couplings", "method": {"name": "r²SCAN", "program": "dft", "known_error": "In our tests on 74 crystals, none a known magnet or with a U, 83 quadrupole couplings lay typically 10% from the measured ones, but small ones can be far off, and in four salts with nearly degenerate d orbitals Fe's Mössbauer splittings were mostly 1.6 to 3 times too large."}, "notes": ["The gradients are for atoms at rest. Vzz is the tensor's principal value of largest size. A coupling is the size of eQVzz/h, for the isotope's tabulated quadrupole moment Q (Stone, IAEA, INDC(NDS)-0833, 2021). A site's number counts its element's sites in the structure's order.", "The gradients are those of the magnetic state, whose order, uneven filling of the orbitals or slight distortion can give a site a gradient or an asymmetry that the structure's symmetry forbids. Where it makes a site's atoms differ, the largest is given. An NQR line leaves out the hyperfine field of that order, which would split it.", "The remaining notes are on the crystal's structure and ground state.", "r²SCAN puts the magnetic metals Cr, Fe and Co too low in energy beside many of their compounds, so one that has been made can seem unstable, most of all where that element is among its competing phases.", "r²SCAN can give a metal moments that are too large, or that the real one lacks, and can choose the wrong order."], "caution": "Some of these results are doubtful; see the notes after them.", "structure": {"cell": {"a": 2.998, "c": 9.619}, "sites": [["Ti", "2g", 0, 0, 0.3454], ["Ti", "2h", 0.5, 0.5, 0.1508], ["Fe", "1a", 0, 0, 0], ["Co", "1d", 0.5, 0.5, 0.5]], "relaxed_in": "r²SCAN", "starting_structure": "a calculated one from the Alexandria database"}, "values": {"sites": {"Ti1": {"Vzz_1e21_V_per_m2": 1.21, "asymmetry": 0.0, "isotope": "49Ti", "quadrupole_coupling_size_MHz": 7.23, "highest_NQR_line_MHz": 1.55}, "Ti2": {"Vzz_1e21_V_per_m2": 0.77, "asymmetry": 0.0, "isotope": "49Ti", "quadrupole_coupling_size_MHz": 4.59, "highest_NQR_line_MHz": 0.983}, "Fe": {"Vzz_1e21_V_per_m2": 0.5, "asymmetry": 0.0}, "Co": {"Vzz_1e21_V_per_m2": -1.49, "asymmetry": 0.0, "Vzz_axis": "along c", "isotope": "59Co", "quadrupole_coupling_size_MHz": 15.1, "highest_NQR_line_MHz": 3.24}}}, "ground_state": {"method": "r²SCAN", "program": "dft", "energy_above_hull_meV_per_atom": 46, "magnetic_order": "ferromagnetic"}, "notes_on_the_results": {"notes": ["By Löwdin's projections, Co's d orbitals hold 7.84 electrons, and dxy + dx²−y² − (dxz + dyz)/2 − dz² is −0.01, with z along the axis of Vzz. These counts move charge from anions to cations, so they compare only between sites with like neighbours, and to about 0.03 electron. A positive imbalance makes Vzz more positive, but uneven p orbitals, which aren't counted, often outweigh it.", "At Ti1, Ti2 and Fe, a coarser mesh of k-points may change the gradient by up to a quarter, or by 0.04 × 10²¹ V/m² where it is small."]}, "run_times": {"this_property": ["r²SCAN single point with electric field gradients, 2 runs (6 atoms, spin-polarised): 41 s (2,250 k-points) and 64 s (4,332 k-points) on 16 vCPUs (AMD EPYC).", "r²SCAN single point (6 atoms, 1,152 k-points, spin-polarised): 90 s on 4 vCPUs (AMD EPYC).", "Together these used 34 vCPU-minutes."]}}